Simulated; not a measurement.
{"material": "amorphous Ta₃₉Zr₃₃Hf₂₈ oxide", "family": "optical oxide films and glasses", "design": {"base": "Hf", "second": "Zr", "second_percent": 33, "third": "Ta", "third_percent": 39, "fourth": null, "fourth_percent": 0}, "nominal_atomic_percent": {"Hf": 8.76, "O": 68.7, "Ta": 12.21, "Zr": 10.33}, "method": "One cell of this glass, which learned potentials quenched from the melt and DFT then relaxed. One cell's values scatter about the glass's. Springs kept the hot anions from pairing. So fast a quench leaves more disorder than a real glass has, and the composition may really crystallise or unmix. VASP then calculated the cells in r²SCAN+rVV10 at one k-point, without spin. A cell counts as relaxed if no force is over 0.15 eV/Å. A learned potential proposes how the ions follow a strain or a field, and directions in which it slides are pinned. That can leave one cell's modulus a fifth too high. The moduli are Voigt's averages, an upper bound. Neighbours are counted within 1.32 times the cation's usual distance to its three nearest anions, and their means are over the cations. The mean bond length averages each kind of bond's median. The formation energy is from the elements' crystals and molecules, whose runs had their own cutoff and k-meshes, with no correction. The electrons' responses are plain r²SCAN's. The spectrum is of independent electrons on a finer mesh, with the empty bands raised by HSE06's shift. Tauc's line is fitted where α is 30,000 to 200,000 per cm, and no gap is given where it ends well below the cells' lowest transitions. The index is at 633 nm, from ε∞ in a finite field, with that spectrum's dispersion.", "check_against_measurements": {"summary": "Against measurements on dense films and bulk glasses of oxides and oxynitrides, this method's mean error, and its root-mean-square error in a change, were: density 1% low and 5% (45 cases); Young's modulus 18% low and 21% (29 cases); index 1% high and 3% (34 cases); dielectric constant κ 3% low and 37% (76 cases); Tauc gap 13% low and 23% (31 cases, and 1 with no value). Over amorphous materials of all sorts, they were 1% high and 2% for 50 bond lengths, and 1% high and 13% for 53 coordination numbers. No formation energy or thermal conductivity was compared.", "properties": {"density": {"bar": "met", "least_change_taken_as_resolved": "12%"}, "Young's modulus": {"bar": "missed, with an error in a change of 21% (23% among films), against a bar of 11% and 64% for predicting no change", "least_change_taken_as_resolved": "26%"}, "refractive index": {"bar": "missed, with an error in a change of 4.1% among films, against a bar of 3.5% and 19% for predicting no change", "least_change_taken_as_resolved": "7%"}, "dielectric constant κ": {"bar": "missed, with an error in a change of 37% (45% among films), against a bar of 15% and 90% for predicting no change", "least_change_taken_as_resolved": "57%"}, "Tauc gap": {"bar": "missed, with an error in a change of 23%, against a bar of 9% and 39% for predicting no change", "least_change_taken_as_resolved": "26%"}, "mean bond length": {"bar": "missed, with an error in a change of 2.7% among films, against a bar of 2% and 22% for predicting no change", "least_change_taken_as_resolved": "4%"}, "mean coordination number": {"bar": "missed, with an error in a change of 13% (15% among films), against a bar of 10% and 69% for predicting no change", "least_change_taken_as_resolved": "17%"}}}, "known_limit": "In the comparison with measurements, five of nine films with much La or Zr had a calculated κ of 1.6 to 1.8 times the measured one, though two of LaLuO₃ had a third too little. So a rise in κ that comes from adding either may not be real.", "atoms_in_the_cell": {"Hf": 9, "O": 68, "Ta": 12, "Zr": 10}, "density_g_per_cm3": 7.695, "youngs_modulus_gpa": 129.499, "mean_coordination": 6.258, "mean_bond_length_angstrom": 2.075, "formation_energy_ev_per_atom": -3.414, "static_dielectric_constant": 20.746, "refractive_index": 2.144, "tauc_gap_ev": 4.784, "bulk_modulus_gpa": 114.277, "shear_modulus_gpa": 49.385, "electronic_dielectric_constant": 4.433, "hse06_gap_between_levels_at_gamma_ev": 4.77, "failures": [], "structure_from_the_learned_potential": {"cubic_cell_side_angstrom": 10.856, "positions_angstrom": {"Hf": [[3.426, 0.999, 4.802], [1.714, 8.218, 10.24], [7.942, 10.126, 8.846], [4.723, 5.824, 9.604], [5.045, 9.433, 10.828], [7.623, 4.398, 0.812], [0.781, 6.717, 6.787], [10.33, 7.136, 2.368], [8.617, 8.293, 5.283]], "O": [[5.445, 7.667, 9.702], [5.677, 10.07, 8.556], [2.86, 1.526, 0.416], [10.837, 2.772, 9.497], [10.118, 0.722, 3.205], [8.749, 3.957, 7.739], [4.028, 1.664, 8.674], [5.491, 0.616, 10.685], [8.56, 2.727, 1.561], [9.394, 8.922, 3.378], [0.468, 6.762, 0.346], [1.554, 3.873, 0.979], [1.895, 0.032, 2.782], [8.483, 5.755, 10.303], [5.123, 7.298, 6.116], [7.146, 9.43, 10.601], [1.283, 8.093, 8.216], [6.627, 5.508, 8.343], [3.164, 8.428, 0.807], [8.842, 3.977, 4.656], [7.053, 3.109, 10.066], [3.065, 2.623, 6.154], [0.636, 9.753, 10.608], [3.41, 7.676, 3.423], [6.886, 9.811, 4.442], [2.753, 6.176, 9.978], [7.752, 10.843, 2.047], [8.885, 5.455, 2.174], [1.995, 3.942, 8.417], [7.702, 6.315, 6.208], [8.565, 7.851, 1.233], [9.774, 7.499, 6.837], [8.028, 1.408, 5.174], [5.422, 1.961, 4.434], [4.368, 3.8, 9.749], [4.765, 10.041, 1.95], [3.06, 9.548, 6.848], [3.328, 2.198, 3.192], [7.436, 1.169, 7.868], [3.76, 9.925, 4.358], [9.993, 10.353, 8.297], [7.674, 9.641, 6.795], [9.569, 6.623, 4.303], [5.71, 3.352, 7.184], [4.19, 5.291, 7.608], [1.191, 8.398, 5.5], [0.459, 4.783, 6.018], [4.926, 0.447, 6.333], [8.911, 0.567, 10.336], [6.113, 5.646, 0.234], [7.229, 7.349, 3.871], [3.705, 4.633, 3.773], [0.135, 1.239, 0.889], [2.48, 6.241, 5.732], [10.735, 5.6, 8.495], [6.123, 4.725, 4.892], [6.704, 4.497, 2.66], [10.017, 9.903, 5.525], [0.911, 5.908, 3.021], [0.933, 8.649, 2.695], [8.166, 7.961, 8.976], [1.674, 0.408, 8.245], [6.0, 7.954, 1.287], [3.354, 9.601, 9.575], [1.389, 0.211, 5.228], [5.179, 2.979, 1.498], [10.521, 2.014, 6.485], [0.738, 3.018, 3.709]], "Ta": [[6.801, 0.206, 5.808], [9.09, 1.013, 1.324], [7.287, 7.378, 10.701], [3.119, 9.295, 2.521], [3.967, 10.623, 8.098], [3.657, 3.36, 7.754], [7.221, 2.985, 8.242], [5.097, 3.471, 3.398], [5.858, 5.665, 6.507], [4.51, 2.137, 10.809], [0.265, 10.035, 3.887], [7.969, 5.472, 3.926]], "Zr": [[1.733, 4.814, 4.307], [9.837, 2.28, 4.694], [7.213, 8.965, 2.506], [0.209, 0.641, 9.69], [0.015, 3.534, 7.667], [1.605, 2.112, 2.014], [3.37, 8.069, 5.367], [8.72, 6.189, 8.144], [1.134, 5.005, 10.339], [0.762, 9.933, 6.977]]}}, "structure_relaxed_by_dft": {"cubic_cell_side_angstrom": 10.763, "positions_angstrom": {"Hf": [[3.302, 0.956, 4.752], [1.651, 8.103, 10.101], [7.796, 10.08, 8.759], [4.608, 5.792, 9.537], [4.977, 9.313, 10.65], [7.562, 4.35, 0.839], [0.664, 6.695, 6.613], [10.25, 7.057, 2.33], [8.456, 8.324, 5.228]], "O": [[5.413, 7.582, 9.512], [5.555, 9.984, 8.509], [2.915, 1.474, 0.458], [10.733, 2.987, 9.561], [10.09, 0.698, 3.164], [8.687, 3.929, 7.656], [3.985, 1.662, 8.625], [5.498, 0.588, 10.586], [8.484, 2.704, 1.607], [9.403, 8.835, 3.344], [0.394, 6.685, 0.346], [1.652, 3.851, 1.048], [1.965, 0.024, 2.84], [8.441, 5.683, 10.203], [5.115, 7.223, 6.028], [7.072, 9.343, 10.537], [1.209, 8.039, 8.066], [6.585, 5.349, 8.27], [3.143, 8.353, 0.748], [8.915, 3.883, 4.581], [6.966, 3.044, 10.015], [2.985, 2.65, 6.059], [0.589, 9.679, 10.484], [3.417, 7.548, 3.382], [6.812, 9.761, 4.393], [2.657, 6.133, 9.884], [7.678, 10.726, 2.054], [8.872, 5.392, 2.176], [1.974, 3.921, 8.397], [7.637, 6.254, 6.144], [8.438, 7.771, 1.249], [9.62, 7.56, 6.782], [8.023, 1.424, 5.123], [5.502, 1.814, 4.434], [4.347, 3.776, 9.666], [4.835, 9.881, 1.94], [2.934, 9.478, 6.739], [3.406, 2.178, 3.175], [7.279, 1.211, 7.759], [3.781, 9.81, 4.315], [9.846, 10.28, 8.232], [7.51, 9.621, 6.719], [9.541, 6.588, 4.347], [5.598, 3.34, 7.083], [4.117, 5.28, 7.539], [1.104, 8.429, 5.284], [0.489, 4.703, 5.954], [4.767, 0.462, 6.307], [8.806, 0.613, 10.251], [6.065, 5.566, 0.203], [7.19, 7.295, 3.8], [3.805, 4.588, 3.831], [0.156, 1.249, 0.867], [2.422, 6.247, 5.67], [10.642, 5.627, 8.333], [6.205, 4.564, 4.901], [6.67, 4.514, 2.668], [9.863, 9.927, 5.469], [0.923, 5.838, 3.017], [0.997, 8.568, 2.556], [8.049, 7.911, 8.878], [1.645, 0.455, 8.19], [5.855, 7.802, 1.198], [3.249, 9.439, 9.43], [1.322, 0.326, 5.205], [5.265, 2.937, 1.51], [10.42, 1.914, 6.605], [0.838, 2.941, 3.725]], "Ta": [[6.666, 0.339, 5.694], [9.015, 0.993, 1.367], [7.229, 7.284, 10.602], [3.137, 9.158, 2.481], [3.836, 10.553, 8.007], [3.606, 3.333, 7.681], [7.123, 3.037, 8.186], [5.155, 3.385, 3.419], [5.811, 5.56, 6.454], [4.552, 2.121, 10.724], [0.31, 9.852, 3.863], [7.997, 5.395, 3.964]], "Zr": [[1.801, 4.741, 4.269], [9.884, 2.139, 4.728], [6.975, 8.888, 2.455], [0.16, 0.653, 9.629], [0.028, 3.539, 7.613], [1.637, 2.064, 2.001], [3.391, 8.003, 5.33], [8.645, 6.167, 8.066], [1.05, 4.868, 10.289], [0.661, 9.898, 6.911]]}}, "run_times": ["melt and quench on the learned potential PET-MAD-S 1.6 (with VASP's single points, to correct its pressure), 6 runs (96 to 99 atoms): 5,385 to 12,243 s each on 4 vCPUs (AMD EPYC, Intel Xeon).", "r²SCAN+rVV10 relaxation in VASP, 6 runs (96 to 99 atoms): 619 to 966 s each on 16 vCPUs (AMD EPYC, Intel Xeon).", "r²SCAN response to a field in VASP, 4 runs (99 atoms): 1,092 to 3,848 s each on 16 vCPUs (AMD EPYC, Intel Xeon).", "r²SCAN+rVV10 force constants in VASP, 4 runs (99 atoms): 466 to 1,033 s each on 16 vCPUs (AMD EPYC, Intel Xeon).", "r²SCAN+rVV10 elastic constants in VASP, 5 runs (99 atoms): 820 to 2,060 s each on 16 vCPUs (AMD EPYC, Intel Xeon).", "HSE06 levels in VASP, 4 runs (99 atoms): 171 to 573 s each on 16 vCPUs (AMD EPYC, Intel Xeon).", "r²SCAN optical spectrum in VASP, 4 runs (99 atoms): 911 to 1,386 s each on 16 vCPUs (AMD EPYC).", "r²SCAN+rVV10 elastic constants in VASP, with no result: 812 s on 16 vCPUs (Intel Xeon)."]}